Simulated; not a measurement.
{"formula": "BaNiF6", "space_group": "R-3m", "property": "Seebeck coefficient against doping and temperature", "of": {"carriers": "holes"}, "method": {"name": "Boltzmann equation at a constant relaxation time, on r²SCAN+U's bands with spin–orbit coupling", "program": "The DFT code and BoltzTraP2 26.3.1"}, "notes": ["BoltzTraP2 interpolated the bands from 155 k-points that symmetry leaves distinct, and misses further points near the edges by about 1 meV.", "Each mass is that of one parabolic band with as many holes and the same conductivity or Seebeck coefficient.", "The values without an axis are for grains of all orientations side by side.", "While one sign of carrier conducts, the coefficient depends on how the relaxation time changes with energy, and not on its length. The second set of values has scattering in proportion to the density of states, which in doped crystals missed measurements by more, nearly always falling short, and sometimes had the wrong sign.", "Doping only moves the Fermi level in the static crystal's bands, which is crude at 10²¹ per cm³. Phonon drag and polarons are left out, and whether the crystal can be so doped or so heated isn't calculated.", "The remaining notes are on the crystal's structure and ground state.", "In a compound of low-spin Fe, Co or Ni without moments, the gap in r²SCAN+U can be too wide as well as too narrow."], "caution": "Some of these results are doubtful; see the notes after them.", "values": {"net_doping_per_cm3": [1e+18, 1e+19, 1e+20, 1e+21], "seebeck_coefficient_microvolt_per_K": {"300 K": [679, 481, 287, 127], "600 K": [792, 594, 396, 210], "900 K": [854, 655, 457, 264]}, "seebeck_coefficient_with_scattering_by_density_of_states_microvolt_per_K": {"300 K": [612, 414, 221, 51], "600 K": [710, 512, 314, 125], "900 K": [774, 576, 378, 184]}, "seebeck_coefficient_by_axis_microvolt_per_K": {"a": {"300 K": [680, 482, 288, 128], "600 K": [791, 593, 396, 209], "900 K": [850, 652, 454, 260]}, "c": {"300 K": [674, 476, 282, 122], "600 K": [795, 598, 401, 218], "900 K": [877, 679, 481, 291]}}, "conductivity_over_relaxation_time_1e18_per_ohm_m_s": {"300 K": [0.0073, 0.073, 0.72, 6.3], "600 K": [0.0048, 0.048, 0.47, 4.2], "900 K": [0.0033, 0.033, 0.33, 3.0]}, "conductivity_over_relaxation_time_by_axis_1e18_per_ohm_m_s": {"a": {"300 K": [0.0097, 0.097, 0.96, 8.4], "600 K": [0.0064, 0.064, 0.63, 5.7], "900 K": [0.0043, 0.043, 0.43, 4.0]}, "c": {"300 K": [0.0026, 0.026, 0.25, 2.1], "600 K": [0.0016, 0.016, 0.16, 1.4], "900 K": [0.0012, 0.012, 0.12, 1.1]}}, "fermi_level_below_the_valence_band_top_eV": {"300 K": [-0.14, -0.08, -0.02, 0.07], "600 K": [-0.35, -0.23, -0.11, 0.02], "900 K": [-0.6, -0.42, -0.24, -0.06]}, "conductivity_mass_in_electron_masses": {"300 K": [3.8, 3.8, 3.9, 4.5], "600 K": [5.9, 5.9, 5.9, 6.6], "900 K": [8.6, 8.6, 8.7, 9.3]}, "seebeck_mass_in_electron_masses": {"300 K": [4.2, 4.2, 4.3, 4.8], "600 K": [5.0, 5.0, 5.1, 5.2], "900 K": [5.4, 5.4, 5.4, 5.5]}, "highest_power_factor_over_relaxation_time_1e10_W_per_m_K2_s": {"300 K": 10, "600 K": 19, "900 K": 21}, "doping_at_that_power_factor_per_cm3": {"300 K": 1e+21, "600 K": 1e+21, "900 K": 1e+21}, "seebeck_coefficient_at_that_power_factor_microvolt_per_K": {"300 K": 127, "600 K": 210, "900 K": 264}, "gap_of_these_bands_eV": 2.4}, "structure": {"cell": {"a": 7.32, "c": 6.966}, "sites": [["Ba", "3a", 0, 0, 0], ["Ni", "3b", 0, 0, 0.5], ["F", "18h", 0.1126, 0.8874, 0.6518]], "relaxed_in": "r²SCAN+U (U = 2.4 eV on Ni)", "starting_structure": "a calculated one from the Materials Project"}, "ground_state": {"method": "r²SCAN+U", "program": "dft", "energy_above_hull_meV_per_atom": 0, "magnetic_order": "none"}, "notes_on_the_results": {"notes": ["The bands have a gap of 2.40 eV, against a gap of 2.40 eV without spin–orbit coupling.", "Within 0.3 eV of their top, the valence bands have maxima at Γ (one valley), at the zone-boundary point k = (0.5, 0.5, 0) (3 valleys, 0.14 eV lower) and at a point near k = (0.4, 0.19, 0.5) (6 valleys, 0.28 eV lower). Here k is in the reciprocal axes of the conventional cell. Valleys with a barrier of under 15 meV between them count as one.", "The highest power factor is sought among the dopings of 10¹⁷ to 10²¹ per cm³ that give the coefficient the carriers' own sign, and leave the Fermi level within 0.5 eV of the gap. At 300, 600 and 900 K it is still rising at one of those limits.", "The remaining notes are on the crystal's structure and ground state.", "Learned potentials relaxed some other structures of this formula and put them higher, and DFT didn't calculate them, so one may still be lower."], "on_the_method": {"known_error": "In our only tests with gaps over 1 eV in r²SCAN, on three oxides and TiCoSb, whose gaps reach 2.2 eV, it fell short of all 14 measured coefficients, typically by a third."}}, "run_times": {"this_property": ["r²SCAN+U+SOC single point with band energies, 2 runs (8 atoms, 100 k-points): 18 s (bands at 47 k-points) and 31 s (bands at 140 k-points) on 16 vCPUs (AMD EPYC).", "BoltzTraP2, band interpolation and Boltzmann transport (8 atoms, 12 bands, 155 irreducible k-points): 9 s on 4 vCPUs (AMD EPYC).", "BoltzTraP2, band interpolation and search for valleys (8 atoms, 12 bands, 155 irreducible k-points): 4 s on 4 vCPUs (AMD EPYC).", "Together these used 14 vCPU-minutes."]}}